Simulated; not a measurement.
{"formula": "Y5N", "space_group": "R-3m", "property": "a calculation that gave no result", "of": {"calculation": "the vibrations' shifts with pressure"}, "method": {"name": "the vibrations' shifts with pressure, for the crystal as relaxed in r²SCAN", "program": "dft"}, "notes": ["Those differ slightly, which adds to the error of any difference between the runs, and can by itself fail a check.", "The remaining notes are on the crystal's structure and ground state.", "r²SCAN can give a metal moments that are too large, or that the real one lacks, and can choose the wrong order."], "caution": "The crystal's structure or ground state is in some doubt; see the notes after the results.", "structure": {"cell": {"a": 3.547, "c": 44.888}, "sites": [["Y", "3a", 0, 0, 0], ["Y", "6c", 0, 0, 0.1961], ["Y", "6c", 0, 0, 0.3988], ["N", "3b", 0, 0, 0.5]], "relaxed_in": "r²SCAN", "starting_structure": "a calculated one, made by putting other elements into a structure from the Materials Project or the Crystallography Open Database and relaxing it with the learned potential PET-OMat"}, "ground_state": {"method": "r²SCAN", "program": "dft", "energy_above_hull_meV_per_atom": 69, "magnetic_order": "ferrimagnetic"}, "notes_on_the_results": {"notes": ["The force constants of the relaxed, squeezed and stretched cells couldn't all be had. The electrons settled in another magnetic state.", "The remaining notes are on the crystal's structure and ground state.", "In its magnetic order, a distortion shifts atoms by up to 0.02 Å, which is averaged out in the structure that is given."]}, "run_times": {"this_calculation": ["r²SCAN relaxation in a fixed cell, 6 runs (6 atoms, 675 k-points, spin-polarised): from 35 s (1 step) to 84 s (4 steps) on 16 vCPUs (AMD EPYC), summing to 5.9 min.", "r²SCAN relaxation in a fixed cell, with its SCF unconverged (6 atoms, 675 k-points, spin-polarised): 90 s on 16 vCPUs (AMD EPYC).", "r²SCAN relaxation in a fixed cell (6 atoms, 675 k-points, spin-polarised, 6 steps): 8.3 min on 16 vCPUs (AMD EPYC).", "r²SCAN finite-difference Γ-point phonons with their ground state, 2 runs (6 atoms, 675 k-points, spin-polarised): 8.3 to 12 min each on 16 vCPUs (Intel Xeon).", "Together these used 9.5 vCPU-hours."]}}